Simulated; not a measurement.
{"formula": "TiB2", "space_group": "P6/mmm", "property": "the elastic constants, and the bulk, shear and Young's moduli", "method": {"name": "small strains, starting from the crystal as relaxed in r²SCAN+D4", "program": "our DFT code", "run_in": "r²SCAN+D4", "as_run": ["Our DFT code strained the relaxed crystal, in r²SCAN+D4."], "in_general": "The cell is strained slightly along each independent direction, its atoms are relaxed, and the elastic constants are read from the stresses, in the ground state's own method and magnetic order. The moduli are Hill's means for a dense polycrystal at 0 K. They say how a perfect crystal gives at first, and nothing of when it yields or breaks. Our DFT code, VASP or ABINIT gives the forces and stresses, and our own scripts fit the constants to them. Outside our DFT code they also relax the atoms, and they correct VASP's stress for its cutoff."}, "notes": ["Our DFT code strained the relaxed crystal, in r²SCAN+D4."], "structure": {"cell": {"a": 3.017, "c": 3.203}, "sites": [["Ti", "1a", 0, 0, 0], ["B", "2d", "1/3", "2/3", 0.5]], "relaxed_in": "r²SCAN+D4", "starting_structure": "a measured one from the Crystallography Open Database"}, "values": {"bulk_modulus_in_GPa": 266, "shear_modulus_in_GPa": 275, "Young's_modulus_in_GPa": 613}, "notes_on_the_results": {"notes": ["Elastic constants in GPa (atoms relaxed under strains of about 2%, x along a and y in the plane of a and b): C₁₁ = 692, C₁₂ = 67.0, C₁₃ = 106, C₃₃ = 475, C₄₄ = 275.", "A polycrystal, by Hill's mean: bulk modulus 266 GPa, shear modulus 275 GPa, Young's modulus 613 GPa, Poisson's ratio 0.12.", "A scan of these strained cells with the program dftd4 found no sharp step in D4."]}, "run_times": {"this_calculation": ["Our DFT code, r²SCAN+D4 relaxation in a fixed cell for the elastic constants, 5 runs (3 atoms, 13,248 k-points): from 2 s (1 step) to 31 s (3 steps) on 16 vCPUs (AMD EPYC), summing to 72 s.", "dftd4, D4 dispersion coefficients under strain (3 atoms): 1 s on 4 vCPUs (Intel Xeon).", "Together these used 19 vCPU-minutes."]}}